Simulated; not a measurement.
{"formula": "AgMn2InTe4", "space_group": "I-42m", "property": "piezoelectric response", "method": {"name": "r²SCAN+rVV10, from the Berry phases and stresses of strained cells, the Born charges and the vibrations at Γ, at 0 K, with those charges from Berry phases, and with the electronic permittivity in PBEsol+U (U = 3.9 eV on Mn), in its magnetic order", "program": "dft", "known_error": "In our tests of r²SCAN on three crystals like wurtzite, d₃₃ was 2 to 20% from the measured one, and a soft crystal's coefficients, or those whose electrons' and atoms' parts largely cancel, can be much further off; none of those tests was on a magnet."}, "notes": ["The coefficients are the independent ones of one domain, in Voigt's notation, with x along a and y in the plane of a and b. e is for a held strain, and d for a free crystal. Both change sign in the inverted crystal.", "The values leave out spin–orbit coupling.", "The remaining notes are on the crystal's structure and ground state.", "Without a U, the gap in r²SCAN+rVV10 of a compound with moments on an open d shell can be several times too narrow.", "With spin–orbit coupling a gap in r²SCAN+rVV10 is usually too narrow, so it needn't be nearer the real one than the gap without.", "r²SCAN+rVV10 can choose the wrong magnetic order, or give one to a crystal that really has none."], "caution": "Some of these results are doubtful; see the notes after them.", "structure": {"cell": {"a": 6.384, "c": 12.572}, "sites": [["Ag", "2a", 0, 0, 0], ["Mn", "4d", 0, 0.5, 0.25], ["In", "2b", 0, 0, 0.5], ["Te", "8i", 0.2485, 0.2485, 0.1302]], "relaxed_in": "r²SCAN+rVV10", "starting_structure": "a calculated one from the Materials Project"}, "values": {"largest_longitudinal_e_C_per_m2": 0.06, "largest_longitudinal_d_pC_per_N": 1.8, "largest_shear_d_pC_per_N": 3.8, "size_of_hydrostatic_d_pC_per_N": 0.0, "largest_longitudinal_g_mV_m_per_N": 19.0, "largest_thickness_coupling_k2_percent": 0.1, "largest_shear_thickness_coupling_k2_percent": 0.2, "largest_clamped_film_e31f_C_per_m2": 0.07, "largest_harvesting_figure_GPa": 0.05, "e_C_per_m2": {"e14": 0.05, "e36": 0.07}, "d_pC_per_N": {"d14": 2.9, "d36": 3.8}, "elastic_constants_GPa": {"C11": 54.2, "C12": 38.3, "C13": 38.2, "C33": 52.4, "C44": 17.2, "C66": 17.2}}, "ground_state": {"method": "r²SCAN+rVV10", "program": "dft", "energy_above_hull_meV_per_atom": 14, "magnetic_order": "antiferromagnetic"}, "notes_on_the_results": {"notes": ["Those differ slightly, which adds to the error of any difference between the runs, and can by itself fail a check.", "Perturbation theory here doesn't take r²SCAN with spin, so the electronic permittivity, on which k² and g rest in part, is PBEsol+U's. HSE06 gave no electronic permittivity. The response to a field didn't converge with the k-points of our usual mesh, and no finer one was run. So PBEsol stood in for HSE06, with a U of 3.9 eV on Mn. In our tests PBEsol+U's value was 8 to 34% above HSE06's in seven magnets, and 81% in one with a narrow gap, so it doesn't compare well with another crystal's in HSE06.", "The longitudinal e is largest in size along (x, y, z) = (0.58, 0.58, 0.58), at +0.06 C/m². Of that, −0.66 comes from the electrons with the atoms held, and +0.72 from the atoms' shifts.", "A plate's most nearly longitudinal thickness vibration has a coupling k² of up to 0.1%, with the plate's normal along (x, y, z) = (0.58, 0.58, 0.58). Along it, the static permittivity with the cell held is 10.9, and the stiffness against stretching is 66 GPa. A shear thickness vibration's k² is up to 0.2%, with the normal along (x, y, z) = (0.71, 0.00, 0.70). Its motion is along (x, y, z) = (0.00, 1.00, 0.00), with an e of 0.06 C/m² in size and a stiffness at zero field of 17.2 GPa. The static permittivity along that normal is 11.0.", "In a film that its substrate holds in the plane, the transverse coefficient e₃₁,f, which is the charge on its faces for a stretch in the plane, is up to 0.07 C/m² in size, with the film's normal along (x, y, z) = (0.57, 0.57, 0.60). With that normal, e₃₁,f is −0.07 C/m² for a stretch along (x, y, z) = (0.71, −0.71, 0.00), against −0.06 for one across that. Of the −0.07, +0.66 comes from the electrons with the atoms held, and −0.73 from the atoms' shifts. The harvesting figure e₃₁,f²/ε is under 0.1 GPa.", "In size, the largest longitudinal d is 1.8 pC/N, along (x, y, z) = (0.58, 0.58, 0.58). The largest voltage coefficient g of a plate with electrodes on its faces, which is d over the free crystal's permittivity, both along its normal, is 19.0 mV m/N, along (x, y, z) = (0.58, 0.58, 0.57). The largest shear coefficient of any cut is 3.8 pC/N in size, with the field along c, and the shear in the plane normal to the field. The crystal isn't polar, so an equal pressure on all sides gives no polarisation.", "No total e here reaches 0.1 C/m², and two programs' values can differ by 0.02 C/m², so e and the figures that follow from it are rough.", "For comparison, the crystal was relaxed again and calculated wholly in PBEsol, with a U of 3.9 eV on Mn, without dispersion forces. Its volume there is 1.2% larger. Its gap on the k-mesh is then 1.16 eV. That gives a largest longitudinal e of 0.03 C/m² and d of 0.9 pC/N. That relaxation, and any run in PBEsol with phonons or Berry phases, count in this record's times, but not in its values."]}, "run_times": {"this_property": ["r²SCAN+rVV10 finite-difference Γ-point phonons with their ground state (8 atoms, 75 k-points, spin-polarised): 2.1 min on 16 vCPUs (AMD EPYC).", "r²SCAN+rVV10 single point with Berry-phase polarisation (8 atoms, 5×5×5 k-mesh, spin-polarised): 28 s on 4 vCPUs (AMD EPYC).", "r²SCAN+rVV10 single point with Berry-phase polarisation, 15 runs (8 atoms, spin-polarised): from 15 s (5×5×5 k-mesh) to 42 s (6×6×6 k-mesh) on 16 vCPUs (AMD EPYC), summing to 6.0 min.", "HSE06 single point (8 atoms, 16 k-points, spin-polarised): 23 s on 16 vCPUs (AMD EPYC).", "HSE06 DFPT permittivity and Born charges with their ground state (8 atoms, 16 k-points, spin-polarised): 9.3 min on 32 vCPUs (AMD EPYC).", "PBEsol+U single point, 3 runs (8 atoms, spin-polarised): from 9 s (32 k-points) to 20 s (147 k-points) on 4 vCPUs (AMD EPYC), summing to 48 s.", "PBEsol+U single point with band energies, 4 runs (8 atoms, 147 k-points, spin-polarised): from 18 s (bands at 3 k-points) to 45 s (bands at 49 k-points) on 4 vCPUs (AMD EPYC), summing to 2.3 min.", "PBEsol+U DFPT permittivity and Born charges with their ground state (8 atoms, 16 k-points, spin-polarised): 93 s on 4 vCPUs (AMD EPYC).", "PBEsol+U DFPT permittivity and Born charges with their ground state (8 atoms, 5×5×5 k-mesh, further k-points of its own for the field's response, spin-polarised): 87 s on 16 vCPUs (AMD EPYC).", "PBEsol+U relaxation (8 atoms, 32 k-points, spin-polarised, 5 steps): 18 s on 4 vCPUs (AMD EPYC).", "PBEsol+U DFPT Γ-point phonons, permittivity and Born charges with their ground state (8 atoms, 5×5×5 k-mesh, 7×7×7 k-mesh for the density and further k-points of its own for the field's response, spin-polarised): 4.3 min on 16 vCPUs (AMD EPYC).", "PBEsol+U single point with Berry-phase polarisation, 5 runs (8 atoms, 5×5×5 k-mesh, spin-polarised): 22 to 57 s each on 4 vCPUs (Intel Xeon), summing to 3.5 min.", "Together these used 9.3 vCPU-hours."]}}